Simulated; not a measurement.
{"subject": "InP with Sn on 3.7% of the In sites (7.3×10²⁰ cm⁻³)", "series": ["Dopants on 3.7% of the In sites of InP (7.3×10²⁰ cm⁻³)", "Sn on In in InP"], "host": {"name": "InP", "space_group": "F-43m", "conventional_vectors_ang": {"a": [5.886, 0.0, 0.0], "b": [0.0, 5.886, 0.0], "c": [0.0, 0.0, 5.886]}, "about": "Its lattice was relaxed beforehand in our DFT code, with r²SCAN+rVV10.", "conduction_edge_at": "Γ", "valence_edge_at": "Γ"}, "cell": {"about": "One neutral dopant in a periodic cell with the undoped lattice, so the dopants form an ordered array, all of them substitutional, with no pairs, clusters or compensating defects. It doesn't show whether so much can be dissolved, or how much of it would be active in a real sample. In particular, one neutral dopant can't form a negative DX centre by taking another's electron.", "formula": "In26P27Sn", "nearest_dopants_apart_ang": 12.5, "vectors_ang": [[0.0, 8.829, 8.829], [8.829, 0.0, 8.829], [8.829, 8.829, 0.0]]}, "structure": {"method": "r²SCAN in VASP 6.6.1 (our patched build), on a k-mesh of 3×3×3, through Γ, with our own optimiser. PBEsol first relaxed 6 starts with no symmetry in a cell of 64 atoms: the dopant on its site, with its neighbours moved out or in, with a bond broken in either of two ways, and shaken. r²SCAN then relaxed the lowest few there, each with the symmetry that it nearly had, and the best once more with no symmetry and a bond stretched. The lowest, and up to three others that might be lower at this concentration, were then relaxed in this cell. A form with less symmetry is taken only if it's lower by about 0.03 eV. In r²SCAN, a dopant whose valence differs from the replaced atom's began with a moment, and unless one is given lost it, or was lower without it. A hybrid's own relaxation, which wasn't run, might trap a carrier that this leaves free. On a k-mesh of 6×6×6, through Γ, the best form's forces were large, so it was relaxed again there.", "site": "In site, beside 4 P", "point_group": "-43m", "keeps_the_site's_symmetry": true, "dopant's_move_ang": 0.0, "bonds_ang": ["P 2.576", "P 2.576", "P 2.576", "P 2.576"], "the_replaced_atom's_bonds_ang": ["P 2.549", "P 2.549", "P 2.549", "P 2.549"], "atoms_near_the_dopant_ang": ["Sn 0.000 0.000 0.000", "P 1.487 -1.487 -1.487", "P -1.487 1.487 -1.487", "P -1.487 -1.487 1.487", "P 1.487 1.487 1.487", "In 2.954 2.954 -0.009", "In -2.953 -2.953 -0.009", "In 2.954 -0.009 2.953", "In 0.009 -2.953 2.954", "In -2.953 -0.009 -2.953", "In 0.009 2.954 -2.953", "In -0.009 2.954 2.954", "In -2.953 0.009 2.954", "In -2.953 2.954 0.009", "In -0.009 -2.953 -2.953", "In 2.953 0.009 -2.953", "In 2.954 -2.953 0.009"]}, "lattice_strain": {"method": "r²SCAN in VASP 6.6.1 (our patched build): the doped cell's stress, less the undoped cell's and corrected for the plane waves' cutoff and the forces left on its atoms, over the host's stiffness. This is the strain that would free the cell, to first order, averaged over the dopant's orientations. It includes the free carriers' own effect. The bands below are at the undoped lattice, and the gap's further change is the undoped host's under this strain, in r²SCAN.", "known_error": "Against measured lattices, for 17 dopants in Si, Ge, diamond, GaAs, GaSb and two oxides, the median error in the strain over the dopants' density was 0.25 Å³, or 9%, with every sign right, which passed our check. In those oxides, Nb's in SrTiO₃ was 1% too large, and Sn's in In₂O₃ 37% too small. It has no layered host. ", "mean_linear_strain_percent": 0.197, "linear_strain_over_the_dopants'_density_ang3": 2.71, "gap's_further_change_eV": -0.035}, "bands": {"method": "Each method is a self-consistent run in VASP 6.6.1 (our patched build) on the structure above, with a Gaussian smearing of 0.08 eV and no spin–orbit coupling. Our own script unfolds its orbitals by projecting them on the host's Bloch states. A doped cell's band edge is where most of the weight of the host's edge state has gone, so the dopant's own states may lie in the gap beyond it. Where the dopant splits degenerate states, an edge or valley is the mean of those that fold onto one k-point of the cell. Changes are from the same cell with no dopant, and an edge's own shift is against the mean potential at the cores of the host's atoms beyond the dopant's neighbours. A share on an atom is that of the weight within all the atoms' spheres. Carriers count as free where over half of their orbital (or 35%, if that gives a whole number of them) lies on the host's few states nearest the edge, or nearly all on its nearest dozen, and the edge itself holds some. Two filled orbitals that share one such state evenly count as one. The plane waves reach 330 eV, with the PAW files In_d_GW, P_GW and Sn_d. The undoped host's Fermi surface for that many carriers comes from fine k-meshes of its primitive cell, in the same method, at 0 K, and gives the rigid bands' values. The unfolded band's shift and slope at 4 pairs of k-points then give the values with the dopant, and those with the same carriers in a uniform background in its place. Those points lie away from the array's Bragg planes, on HSE06's surface for the nearest of 0.5, 1, 2 or 3 carriers in the cell. An ordered array also slows an orbital just by mixing in the host's states that it folds nearby, as a random alloy wouldn't. So the slope is divided by that which the same mixture of up to 14 of the nearest would have in the rigid bands. The Fermi level and the edges keep the array's repulsion between those states, except among nearly level ones, whose mean is taken. The optical mass is ne²/ε₀ωp², with ωp unscreened, so a measured plasma edge lies lower by about √ε∞. It has no enhancement by phonons. None of these functionals has the carriers' dynamical screening, which narrows a real doped crystal's gap, and only the hybrid has part of their exchange. The absorption edge is the lowest vertical transition that the carriers don't block, whether or not it's allowed, with no excitons or band tails. The band that holds no carriers is taken to shift as its edge does.", "known_error": "The masses missed our check against measured plasma energies: for 10 pairs of host and dopant, HSE06's median error was 32%, and the meta-GGAs' 19 to 34%. In HSE06, Mo in In₂O₃ got no mass, and counts as a miss. P in Ge was within 1%, Sn in In₂O₃ about 10% too light, C in GaAs 45% too heavy, and Nb in SrTiO₃ 65% too light. Two labs' masses for Al in ZnO themselves differ by a factor of 1.8. The rise of the absorption edge, or of the Fermi level over the valence edge, missed our check: for 10 donors in oxides and GaN, HSE06's was always above the measured one, by a median of 0.24 eV, or 82%, and the meta-GGAs' by 0.23 to 0.29 eV. It had the right order in 39 of the 41 pairs of one lab's samples that differ by over 0.05 eV. The gap's narrowing by carriers missed our check: for Si in β-Ga₂O₃ and Zn in GaAs, HSE06 gave only about 12% of that inferred from measurements, and the meta-GGAs about 5%. Which of a dopant's carriers are bound, and its own levels, weren't checked against measurements, and one dopant in a cell can't be a mixture of charge states. Mo on 6.25% of In₂O₃'s In sites has no free electrons here in HSE06, though measured Mo-doped films have 2 to 5×10²⁰ cm⁻³. In our tests on F in ZnO and Al in Si, a cutoff of 620 eV with finer grids moved the meta-GGAs' change of gap, Fermi level and mass by at most 1%. For Al in 54 atoms of Si, a finer k-mesh moved HSE06's by 3%, 1% and under 1%. The array's shape matters. For 147 dopants in two shapes of cell, scaled to one concentration, r²SCAN's change of gap differed by a median of 0.012 eV (28% of it), and for one in ten by over 0.04 eV, or more than its own size. Between two shapes of cell, for 120 donors and acceptors in r²SCAN, the dopant's effect on the Fermi level differed by a median of 0.006 eV (2% of its depth), and for one in ten by over 0.04 eV (9%). Its effect on the mass differed by under 4% of the mass for nine in ten. ", "HSE06, a screened hybrid": {"k_mesh": "2×2×2, through Γ", "spin": "It was run without spin.", "outcome": "Each dopant gives 1 free electron to the host's conduction band, or 7.3×10²⁰ cm⁻³.", "undoped_gap_eV": 1.401, "gap_change_eV": -0.186, "conduction_edge": {"shift_eV": -0.229, "weight_kept_percent": 81, "on_the_dopant_percent": 9.4, "split_between": [{"shift_eV": -0.229, "weight_percent": 81}, {"shift_eV": 0.387, "weight_percent": 18}]}, "valence_edge": {"shift_eV": -0.043, "weight_kept_percent": 99, "on_the_dopant_percent": 0.5}, "free_electrons": {"with_the_dopant": {"fermi_level_above_the_conduction_edge_eV": 1.125, "fermi_level_above_the_valence_edge_eV": 2.341, "optical_mass_in_electron_masses": 0.272, "unscreened_plasma_energy_eV": 1.92}, "undoped_in_a_uniform_background": {"gap_change_eV": -0.043, "fermi_level_above_the_conduction_edge_eV": 1.02, "absorption_edge's_rise_eV": 1.059, "optical_mass_in_electron_masses": 0.269, "unscreened_plasma_energy_eV": 1.93}, "undoped_with_rigid_bands": {"fermi_level_above_the_conduction_edge_eV": 1.006, "absorption_edge's_rise_eV": 1.089, "optical_mass_in_electron_masses": 0.272, "unscreened_plasma_energy_eV": 1.92, "states_at_the_fermi_level_per_eV_cm3": 4.7e+21}}, "band_at_the_fermi_surface": {"slope_over_the_undoped_band's": 1.0, "at_each_pair_of_k_points": [0.92, 1.04, 1.02, 0.99], "with_only_the_seven_nearest_put_down_to_the_array": 0.99, "with_the_array's_own_slowing": 0.99, "weight_kept_percent": 91, "on_the_dopant_percent": 10.0, "mostly_in_its_shell": "s", "on_the_replaced_atom_when_undoped_percent": 2.2}, "notes": ["The dopant's effect on the Fermi level's depth is uncertain, as another method's note shows."]}, "r²SCAN, a meta-GGA": {"k_mesh": "6×6×6, through Γ", "spin": "It was run without spin.", "outcome": "Each dopant gives 1 free electron to the host's conduction band, or 7.3×10²⁰ cm⁻³.", "gap_change_eV": -0.121, "conduction_edge": {"shift_eV": -0.158, "weight_kept_percent": 84, "on_the_dopant_percent": 7.8, "split_between": [{"shift_eV": -0.158, "weight_percent": 84}, {"shift_eV": 0.399, "weight_percent": 16}]}, "valence_edge": {"shift_eV": -0.037, "weight_kept_percent": 99, "on_the_dopant_percent": 0.5}, "free_electrons": {"with_the_dopant": {"fermi_level_above_the_conduction_edge_eV": 1.021, "fermi_level_above_the_valence_edge_eV": 1.976, "optical_mass_in_electron_masses": 0.277, "unscreened_plasma_energy_eV": 1.9}, "undoped_in_a_uniform_background": {"gap_change_eV": -0.011, "fermi_level_above_the_conduction_edge_eV": 0.945, "absorption_edge's_rise_eV": 1.008, "optical_mass_in_electron_masses": 0.274, "unscreened_plasma_energy_eV": 1.91}, "undoped_with_rigid_bands": {"fermi_level_above_the_conduction_edge_eV": 0.949, "absorption_edge's_rise_eV": 1.023, "optical_mass_in_electron_masses": 0.275, "unscreened_plasma_energy_eV": 1.91, "states_at_the_fermi_level_per_eV_cm3": 4.5e+21}, "rigid_bands'_change_with_spin_orbit_coupling": {"fermi_level's_depth_eV": -0.002, "optical_mass_percent": 1}}, "band_at_the_fermi_surface": {"slope_over_the_undoped_band's": 0.99, "at_each_pair_of_k_points": [0.93, 1.03, 1.01, 0.97], "with_only_the_seven_nearest_put_down_to_the_array": 0.99, "with_the_array's_own_slowing": 0.98, "weight_kept_percent": 93, "on_the_dopant_percent": 9.6, "mostly_in_its_shell": "s", "on_the_replaced_atom_when_undoped_percent": 2.3}, "notes": ["The dopant's effect on the Fermi level's depth is uncertain. Against the uniform background it's +0.08 eV by the sampled k-points, but -0.09 eV by the two cells' own k-meshes, of a depth of 1.02 eV."]}, "TASK, a meta-GGA made for band gaps": {"k_mesh": "6×6×6, through Γ", "spin": "It was run without spin.", "outcome": "The dopant mixes so strongly with the host's conduction band that its electrons are neither clearly free nor clearly bound, so they are given no number, Fermi level or mass.", "conduction_edge": {"note": "It isn't well defined, since the dopant spreads its weight over levels that lie well apart.", "split_between": [{"shift_eV": -0.276, "weight_percent": 58}, {"shift_eV": 0.204, "weight_percent": 40}]}, "valence_edge": {"shift_eV": -0.032, "weight_kept_percent": 100, "on_the_dopant_percent": 0.5}, "conduction_band_at_the_level_that_one_electron_for_each_dopant_would_reach": {"slope_over_the_undoped_band's": 1.01, "at_each_pair_of_k_points": [1.16, 1.03, 0.94, 1.0], "with_only_the_seven_nearest_put_down_to_the_array": 1.01, "with_the_array's_own_slowing": 0.96, "weight_kept_percent": 94, "on_the_dopant_percent": 8.4, "mostly_in_its_shell": "s", "on_the_replaced_atom_when_undoped_percent": 2.1}}, "LAK, a meta-GGA made for gaps and bonding": {"k_mesh": "6×6×6, through Γ", "spin": "It was run without spin.", "outcome": "The dopant mixes so strongly with the host's conduction band that its electrons are neither clearly free nor clearly bound, so they are given no number, Fermi level or mass.", "conduction_edge": {"note": "It isn't well defined, since the dopant spreads its weight over levels that lie well apart.", "split_between": [{"shift_eV": -0.188, "weight_percent": 76}, {"shift_eV": 0.307, "weight_percent": 23}]}, "valence_edge": {"shift_eV": -0.036, "weight_kept_percent": 99, "on_the_dopant_percent": 0.5}, "conduction_band_at_the_level_that_one_electron_for_each_dopant_would_reach": {"slope_over_the_undoped_band's": 0.98, "at_each_pair_of_k_points": [0.85, 1.02, 1.02, 0.97], "with_only_the_seven_nearest_put_down_to_the_array": 0.98, "with_the_array's_own_slowing": 0.97, "weight_kept_percent": 89, "on_the_dopant_percent": 11.0, "mostly_in_its_shell": "s", "on_the_replaced_atom_when_undoped_percent": 2.3}}}, "run_times": ["PBEsol relaxation of a doped cell in VASP, 6 runs (64 atoms): 156 to 530 s each on 8 vCPUs (AMD EPYC, Intel Xeon).", "r²SCAN relaxation of a doped cell in VASP, 4 runs (54 to 64 atoms): 836 to 3,684 s each on 32 vCPUs (AMD EPYC).", "r²SCAN relaxation of a doped cell in VASP (54 atoms): 585 s on 16 vCPUs (AMD EPYC).", "r²SCAN bands of the doped cell in VASP, 2 runs (54 atoms): 1,284 to 1,512 s each on 32 vCPUs (AMD EPYC).", "r²SCAN stress of the doped cell in VASP, 2 runs (54 atoms): 1,564 to 1,972 s each on 32 vCPUs (AMD EPYC).", "r²SCAN stress of the undoped cell in VASP (54 atoms): 1,468 s on 32 vCPUs (Intel Xeon).", "r²SCAN bands of the undoped cell in VASP (54 atoms): 1,043 s on 32 vCPUs (Intel Xeon).", "r²SCAN bands of the undoped cell with carriers in a uniform background in VASP (54 atoms): 1,734 s on 32 vCPUs (Intel Xeon).", "TASK bands of the doped cell in VASP (54 atoms): 1,190 s on 32 vCPUs (AMD EPYC).", "TASK bands of the undoped cell in VASP (54 atoms): 1,273 s on 32 vCPUs (AMD EPYC).", "TASK bands of the undoped cell with carriers in a uniform background in VASP (54 atoms): 776 s on 32 vCPUs (AMD EPYC).", "LAK bands of the doped cell in VASP (54 atoms): 1,429 s on 32 vCPUs (AMD EPYC).", "LAK bands of the undoped cell in VASP (54 atoms): 1,589 s on 32 vCPUs (AMD EPYC).", "LAK bands of the undoped cell with carriers in a uniform background in VASP (54 atoms): 1,309 s on 32 vCPUs (AMD EPYC).", "HSE06 bands of the doped cell in VASP (54 atoms): 7,253 s on 32 vCPUs (AMD EPYC).", "HSE06 bands of the undoped cell in VASP (54 atoms): 6,890 s on 32 vCPUs (AMD EPYC).", "HSE06 bands of the undoped cell with carriers in a uniform background in VASP (54 atoms): 5,776 s on 32 vCPUs (AMD EPYC)."]}